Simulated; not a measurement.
{"formula": "K2TlPbCl6", "space_group": "P2_1/c", "property": "magnetic ground state among collinear orders", "method": {"name": "r²SCAN+rVV10", "program": "dft", "known_error": "On oxides and halides that come out as metals without a U in our tests, it told rightly whether a magnet has a net moment or is an antiferromagnet in 25 of 44, and gave moments to 32 of 38 that have no magnetic order. Its competing phases and elements may have used any of our builds. Put on one zero, their energies agreed within 0.13 meV per atom in nine of ten, but about one magnetic run in fifty ended in another state."}, "notes": ["The moments are spins alone, and a site's is that within a sphere whose radius is about 0.4 of its atom's shortest bond.", "A label such as Cl1 counts that element's sites, in the structure's order.", "The values with spin–orbit coupling rest on a further run, with no atom moved and the spins started along c. All the others leave it out.", "Without a U, r²SCAN+rVV10 can turn an insulating oxide or halide with moments into a metal.", "r²SCAN+rVV10 can give a metal moments that are too large, or that the real one lacks, and can choose the wrong order."], "caution": "Some of these results are doubtful; see the notes after them.", "values": {"magnetic_order": "antiferromagnetic", "kind_of_order_is_decided_in_this_method": true, "net_moment_μB_per_formula_unit": 0.0, "site_moments_μB": {"Tl": [0.18, -0.18], "Cl1": [0.05, -0.05], "Cl2": [0.05, -0.05], "Cl3": [0.05, -0.05]}, "with_spin_orbit": {"sizes_of_spin_moments_μB": {"Tl": 0.19}}, "without_it_on_the_same_k_points": {"sizes_of_spin_moments_μB": {"Tl": 0.19}}, "list_of_orders": [{"order": "the ground state's order (spins opposed in all of the Tl–Tl pairs at 7.21 Å and all at 7.48 Å)", "energy_meV_per_magnetic_atom": -11.4}, {"order": "spins opposed in all of the Tl–Tl pairs at 7.21 Å and none at 7.48 Å", "energy_meV_per_magnetic_atom": -9.0}, {"order": "spins opposed in all of the Tl–Tl pairs at 7.21 Å and half at 7.48 Å", "energy_meV_per_magnetic_atom": -4.3}, {"order": "spins opposed in none of the Tl–Tl pairs at 7.21 Å and half at 7.48 Å", "energy_meV_per_magnetic_atom": -0.7}, {"order": "parallel spins (0.1 μB on Tl)", "energy_meV_per_magnetic_atom": 0}]}, "structure": {"cell": {"a": 7.21, "b": 7.876, "c": 12.723, "beta": 123.77}, "sites": [["K", "4e", 0.2135, 0.0889, 0.7484], ["Tl", "2a", 0, 0, 0], ["Pb", "2d", 0.5, 0, 0.5], ["Cl", "4e", 0.119, 0.191, 0.4372], ["Cl", "4e", 0.2542, 0.6926, 0.4363], ["Cl", "4e", 0.377, 0.0435, 0.2486]], "relaxed_in": "r²SCAN+rVV10", "starting_structure": "a calculated one from the Alexandria database"}, "ground_state": {"method": "r²SCAN+rVV10", "program": "dft", "energy_above_hull_meV_per_atom": 75}, "notes_on_the_results": {"notes": ["By their coarse meshes of k-points, the list's energies can be several meV off.", "Spins are opposed in all of the Tl–Tl pairs at 7.21 Å and in all at 7.48 Å. The spins form alternating (1 0 −2) layers, 5.9 Å apart.", "This is the lowest state found from seven collinear starts. The list's distances and energies, per Tl, are from rougher runs with fewer k-points, on the structure relaxed from parallel spins. With the full k-points, and relaxed only where that promised a gain, this state lies 9.6 meV per Tl below the state without moments. Relaxing this order promised next to no gain, so its structure is the one to which the parallel start relaxed. The list leaves out the state without moments, which lies at +4.7."]}}